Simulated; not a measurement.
{"formula": "KTbP4O12", "space_group": "P2_1", "property": "band gap", "method": {"name": "HSE06, without phonons or spin–orbit coupling", "program": "our DFT code"}, "notes": ["Real 4f levels can lie within the gap, and absorb light below it.", "Coordinates of k are in the reciprocal axes of the conventional cell.", "The remaining notes are on the crystal's structure and ground state.", "Tb is calculated as trivalent, with its 4f electrons held in the core, so their moment and levels are left out. Its PAW file is pslibrary's, regenerated with an added f projector that was set by agreement with VASP."], "structure": {"cell": {"a": 7.245, "b": 8.323, "c": 7.88, "beta": 91.68}, "sites": [["K", "2a", 0.2326, -0.0015, 0.2802], ["Tb", "2a", 0.2631, 0.3131, 0.757], ["P", "2a", 0.0637, 0.9377, 0.9044], ["P", "2a", 0.1158, 0.5656, 0.4006], ["P", "2a", 0.4009, 0.7304, 0.9022], ["P", "2a", 0.4978, 0.4637, 0.3803], ["O", "2a", 0.0264, 0.7205, 0.3529], ["O", "2a", 0.0363, 0.4254, 0.279], ["O", "2a", 0.074, 0.4097, 0.962], ["O", "2a", 0.1106, 0.509, 0.5791], ["O", "2a", 0.1805, 0.0835, 0.9274], ["O", "2a", 0.1886, 0.7804, 0.8895], ["O", "2a", 0.3243, 0.577, 0.3423], ["O", "2a", 0.3334, 0.0659, 0.615], ["O", "2a", 0.4136, 0.5678, 0.8261], ["O", "2a", 0.4655, 0.363, 0.533], ["O", "2a", 0.4739, 0.7594, 0.0782], ["O", "2a", 0.4903, 0.3551, 0.214]], "relaxed_in": "r²SCAN", "starting_structure": "a calculated one from the Materials Project"}, "values": {"band_gap_eV": 7.42, "gap_type": "indirect, but nearly direct", "valence_top_at": "zone-boundary point k = (0.5, 0, −0.5)", "conduction_bottom_at": "Γ", "least_direct_gap_eV": 7.45, "least_direct_gap_at": "Γ"}, "ground_state": {"method": "r²SCAN", "program": "our DFT code", "energy_above_hull_meV_per_atom": 0, "band_gap_eV": 6.24, "magnetic_order_without_4f_moments": "none"}, "notes_on_the_results": {"notes": ["The remaining notes are on the crystal's structure and ground state.", "Tb's filled 4f level can really lie above the anions' bands, and narrow the gap greatly. Tb₂O₃'s measured optical gap is 3.8 eV (quoted by Gillen et al., arXiv:1208.0503), while in our test HSE06 gave 5.1 with Tb's 4f shell frozen."], "on_the_method": {"known_error": "In our tests on 19 crystals other than halides to which it gave over 6 eV, HSE06 missed the measured gap, mostly an edge of absorption, by 0.65 eV on average, and was usually too narrow."}}, "run_times": {"this_property": ["Our DFT code, HSE06 single point with band energies (36 atoms, 16 k-points, bands at 4 k-points): 5.0 min on 16 vCPUs (AMD EPYC)."]}}